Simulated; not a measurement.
{"formula": "SiP2O7", "space_group": "P6_3/m", "property": "Seebeck coefficient against doping and temperature", "of": {"carriers": "holes"}, "method": {"name": "Boltzmann equation at a constant relaxation time, on HSE06's bands with spin–orbit coupling, as our own script fitted them to its levels and r²SCAN's", "program": "The DFT code and BoltzTraP2 26.3.1", "known_error": "In our only tests with gaps over 1 eV in r²SCAN, on three oxides and TiCoSb, whose gaps reach 2.2 eV, it fell short of all 14 measured coefficients, typically by a third. Our checks add no k-points between the lines that a note describes, so a value can occasionally be off by several times what they show, above all where many bands cross near an edge, as in a supercell."}, "notes": ["Each mass is that of one parabolic band with as many holes and the same conductivity or Seebeck coefficient.", "The values without an axis are for grains of all orientations side by side.", "While one sign of carrier conducts, the coefficient depends on how the relaxation time changes with energy, and not on its length. The second set of values has scattering in proportion to the density of states, which in doped crystals missed measurements by more, nearly always falling short, and sometimes had the wrong sign.", "Doping only moves the Fermi level in the static crystal's bands, which is crude at 10²¹ per cm³. Phonon drag and polarons are left out, and whether the crystal can be so doped or so heated isn't calculated.", "The remaining notes are on the crystal's structure and ground state.", "A real form can lie above another if it is made at high pressure or temperature. DFT can also misrank two forms, as r²SCAN puts rutile above anatase, and hcp Co above bcc.", "The gap in r²SCAN is typically 20 to 30% too narrow, by our tests."], "caution": "Some of these results are doubtful; see the notes after them.", "structure": {"cell": {"a": 4.718, "c": 12.032}, "sites": [["Si", "2b", 0, 0, 0], ["P", "4f", "1/3", "2/3", 0.12], ["O", "2c", "1/3", "2/3", 0.25], ["O", "12i", 0.0637, 0.3298, 0.086]], "relaxed_in": "r²SCAN", "starting_structure": "a measured one from the Crystallography Open Database"}, "values": {"net_doping_per_cm3": [1e+18, 1e+19, 1e+20, 1e+21], "seebeck_coefficient_microvolt_per_K": {"300 K": [721, 523, 330, 161], "600 K": [810, 612, 414, 220], "900 K": [842, 644, 445, 247]}, "seebeck_coefficient_with_scattering_by_density_of_states_microvolt_per_K": {"300 K": [622, 425, 234, 90], "600 K": [747, 549, 352, 172], "900 K": [804, 606, 408, 216]}, "seebeck_coefficient_by_axis_microvolt_per_K": {"a": {"300 K": [730, 532, 338, 169], "600 K": [819, 620, 422, 228], "900 K": [848, 650, 452, 253]}, "c": {"300 K": [716, 518, 324, 156], "600 K": [805, 607, 409, 215], "900 K": [838, 639, 441, 243]}}, "conductivity_over_relaxation_time_1e18_per_ohm_m_s": {"300 K": [0.01, 0.1, 1.0, 9.4], "600 K": [0.0084, 0.084, 0.84, 8.0], "900 K": [0.007, 0.07, 0.69, 6.7]}, "conductivity_over_relaxation_time_by_axis_1e18_per_ohm_m_s": {"a": {"300 K": [0.0057, 0.057, 0.57, 5.4], "600 K": [0.005, 0.05, 0.49, 4.8], "900 K": [0.0043, 0.043, 0.43, 4.1]}, "c": {"300 K": [0.02, 0.2, 1.9, 17], "600 K": [0.015, 0.15, 1.5, 14], "900 K": [0.012, 0.12, 1.2, 12]}}, "fermi_level_below_the_valence_band_top_eV": {"300 K": [-0.14, -0.08, -0.02, 0.06], "600 K": [-0.35, -0.24, -0.12, 0.01], "900 K": [-0.59, -0.41, -0.23, -0.04]}, "conductivity_mass_in_electron_masses": {"300 K": [2.7, 2.7, 2.8, 3.0], "600 K": [3.4, 3.4, 3.4, 3.5], "900 K": [4.0, 4.0, 4.1, 4.2]}, "seebeck_mass_in_electron_masses": {"300 K": [5.8, 5.8, 6.0, 6.8], "600 K": [5.8, 5.8, 5.8, 5.7], "900 K": [5.0, 4.9, 4.9, 4.8]}, "highest_power_factor_over_relaxation_time_1e10_W_per_m_K2_s": {"300 K": 25, "600 K": 39, "900 K": 41}, "doping_at_that_power_factor_per_cm3": {"300 K": 1e+21, "600 K": 1e+21, "900 K": 1e+21}, "seebeck_coefficient_at_that_power_factor_microvolt_per_K": {"300 K": 161, "600 K": 220, "900 K": 247}, "gap_of_these_bands_eV": 8.18}, "ground_state": {"method": "r²SCAN", "program": "dft", "energy_above_hull_meV_per_atom": 6, "magnetic_order": "none"}, "notes_on_the_results": {"notes": ["The bands are r²SCAN's, corrected by a fit to HSE06's own levels at 38 k-points. Near the edges the fit misses a point that is left out of it by about 1 meV, on average.", "The bands have a gap of 8.18 eV, against a gap of 6.98 eV in r²SCAN with spin–orbit coupling.", "The sums count the calculated bands' states within 1.2 eV of the band edges, with BoltzTraP2's limit on the Fermi function's argument (fd._FD_XMAX) set to 60. For the second set, our script finds the mean squared velocity at each energy in bins of 0.005 meV, on up to eight randomly shifted k-meshes.", "BoltzTraP2 interpolated the bands from 203 k-points that symmetry leaves distinct, and misses further points near the edges by about 2 meV. The crystal's lattice planes lie up to 12.0 Å apart, so each k-point near a band edge was put on a line of 12 across the zone, at right angles to those planes. As a check, the sums were repeated with lines of half as many, and with a Fourier series that is smoother from one line to the next, each time with other random shifts. That changes the given tables of Seebeck coefficients and conductivities by 4% or less, with a coefficient's size taken as at least 86 μV/K and at most 500.", "The highest power factor is sought among the dopings of 10¹⁷ to 10²¹ per cm³ that give the coefficient the carriers' own sign, and leave the Fermi level within 0.5 eV of the gap. At 300, 600 and 900 K it is still rising at one of those limits.", "The remaining notes are on the crystal's structure and ground state.", "The crystal's relaxation began in space group P6_3 with 20 atoms in the primitive cell, and ended within 0.03 Å of the higher symmetry of space group P6_3/m.", "The crystal lies 6 meV per atom above another structure of this formula, a measured one (COD 8103663) in space group P2_1/c."]}, "run_times": {"this_property": ["r²SCAN+SOC single point with band energies, 5 runs (20 atoms, 50 k-points): from 17 s (bands at 8 k-points) to 1.9 min (bands at 127 k-points) on 16 vCPUs, summing to 3.5 min.", "Gaussian-process model of a hybrid's correction to the bands, 3 runs: 2 s each on 4 vCPUs (AMD EPYC), summing to 6 s.", "HSE06+SOC single point with band energies, 2 runs (20 atoms, 32 k-points, light settings): 4.3 min (bands at 12 k-points) and 5.9 min (bands at 18 k-points) on 16 vCPUs (AMD EPYC).", "BoltzTraP2, band interpolation and Boltzmann transport, 3 runs (20 atoms, 12 bands): from 20 s to 24 s (both of those: 203 irreducible k-points) on 4 vCPUs (AMD EPYC), summing to 65 s.", "Together these used 3.7 vCPU-hours."]}}